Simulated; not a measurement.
{"formula": "Fr2MnCl4", "space_group": "I4/mmm", "property": "magnetic ground state among collinear orders", "method": {"name": "r²SCAN+U+rVV10 (U = 1.7 eV on Mn)", "program": "dft", "known_error": "On oxides and halides with a U in our tests, it told rightly whether a magnet has a net moment or is an antiferromagnet in 158 of 184, missed measured ordered moments by 0.3 μB on average, and gave an order to 10 of 11 that really have none."}, "notes": ["The moments are spins alone, and a site's is that within a sphere whose radius is about 0.4 of its atom's shortest bond.", "The values with spin–orbit coupling rest on a further run, with no atom moved and the spins started along c. All the others leave it out.", "Nearly all the compounds of Fr from which the hull is built are copies of like elements' compounds, so a missing competing phase is likelier than usual.", "In our tests on five chlorides and bromides, the gap in r²SCAN with a U was up to 1.5 eV too narrow."], "caution": "Some of these results are doubtful; see the notes after them.", "structure": {"cell": {"a": 5.149, "c": 17.108}, "sites": [["Fr", "4e", 0, 0, 0.3547], ["Mn", "2a", 0, 0, 0], ["Cl", "4c", 0, 0.5, 0], ["Cl", "4e", 0, 0, 0.1474]], "relaxed_in": "r²SCAN+U+rVV10 (U = 1.7 eV on Mn)", "starting_structure": "a guess, made by putting other elements into another crystal's structure, with its cell estimated from like compounds, by learned potentials and a fit to DFT's volumes"}, "values": {"magnetic_order": "antiferromagnetic", "kind_of_order_is_decided_in_this_method": true, "net_moment_μB_per_formula_unit": 0.0, "site_moments_μB": {"Mn": [4.47, -4.47]}, "with_spin_orbit": {"sizes_of_spin_moments_μB": {"Mn": 4.47}}, "without_it_on_the_same_k_points": {"sizes_of_spin_moments_μB": {"Mn": 4.47}}, "list_of_orders": [{"order": "the ground state's order (spins opposed in all of the Mn–Mn pairs at 5.15 Å and half at 9.30 Å)", "energy_meV_per_magnetic_atom": -25}, {"order": "spins opposed in half of the Mn–Mn pairs at 5.15 Å and half at 9.30 Å", "energy_meV_per_magnetic_atom": -13.4}, {"order": "parallel spins", "energy_meV_per_magnetic_atom": 0}, {"order": "spins opposed in none of the Mn–Mn pairs at 5.15 Å and all at 9.30 Å", "energy_meV_per_magnetic_atom": 0.1}]}, "ground_state": {"method": "r²SCAN+U+rVV10", "program": "dft", "energy_above_hull_meV_per_atom": 2}, "notes_on_the_results": {"notes": ["By their coarse meshes of k-points, the list's energies can be several meV off.", "Spins are opposed in all of the Mn–Mn pairs at 5.15 Å and in none at 7.28 Å. The spins form alternating (110) layers, 3.6 Å apart. The pairs that Cl bridges at over 140° are Mn–Cl–Mn at 5.15 Å (180°), all opposed.", "This is the lowest state found from four collinear starts. The list's distances and energies, per Mn, are from rougher runs with fewer k-points, on the structure relaxed from parallel spins. With the full k-points, and relaxed only where that promised a gain, this state lies 25 meV per Mn below parallel spins. Relaxing this order promised next to no gain, so its structure is the one to which the parallel start relaxed."]}}